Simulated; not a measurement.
{"formula": "In5Bi3", "space_group": "Cmmm", "property": "relaxed structure and formation energy", "method": {"name": "r²SCAN+rVV10", "program": "dft"}, "notes": ["A learned potential took the relaxation's first steps, and DFT finished it. No distortion of lower symmetry was looked for, except any that an order of spins or orbitals brings, so the crystal may be unstable against one.", "The hull is built from a list of measured and predicted phases of these elements, in the same method. Most of those were relaxed by a learned potential and then loosely by DFT, which in a few left the potential's cell as it was.", "Without spin–orbit coupling, which lowers free atoms of Tl, Pb, Bi and Po, the cohesive energy is too high.", "The states at the Fermi level are averaged over about 0.1 eV.", "A label such as In1 counts that element's sites, in the structure's order.", "The formation energy is relative to fcc In and rhombohedral Bi."], "values": {"formation_energy_eV_per_atom": 0.079, "energy_above_hull_meV_per_atom": 109, "cohesive_energy_eV_per_atom": 2.53, "band_gap_eV": 0.0, "states_at_fermi_level_per_eV_per_atom": 0.54, "unenhanced_sommerfeld_coefficient_mJ_per_K2_per_mol_of_atoms": 1.27, "density_g_per_cm3": 8.8, "volume_Å3_per_atom": 28.32, "magnetic_order": "none", "formation_energy_with_spin_orbit_eV_per_atom": 0.076, "band_gap_with_spin_orbit_eV": 0.0, "states_at_fermi_level_with_spin_orbit_per_eV_per_atom": 0.56, "dimensions_of_bonding": 3, "is_polar": false, "nearest_neighbours_Å": {"In–Bi": 3.3, "In–In": 3.33, "Bi–Bi": 3.36}, "neighbours": {"In1": "4 Bi at 3.30 Å and 6 In (4 at 3.35 and 2 at 3.42 Å)", "In2": "6 In (4 at 3.33 and 2 at 3.42 Å) and 4 Bi at 3.36 Å", "In3": "8 In (4 at 3.33, 2 at 3.35 and 2 at 3.42 Å) and 2 Bi at 3.37 Å", "Bi1": "6 Bi (4 at 3.36 and 2 at 3.42 Å) and 4 In at 3.37 Å", "Bi2": "6 In (2 at 3.30 and 4 at 3.36 Å) and 4 Bi (2 at 3.36 and 2 at 3.42 Å)"}, "lowest_mixture_of_other_formulas": [{"formula": "InBi", "space_group": "F-43m", "share_of_atoms": 0.75, "formation_energy_eV_per_atom": -0.04, "structure_is_from": "the Materials Project"}, {"formula": "In", "share_of_atoms": 0.25}], "energy_above_that_mixture_meV_per_atom": 109}, "measured": ["Measured on In5Bi3 (I4/mcm): band gap 0 eV (a metal, no gap).", "Measured on Bi3In5 (phase not stated): band gap 0 eV (a metal, no gap)."], "structure": {"cell": {"a": 11.429, "b": 11.578, "c": 3.424}, "sites": [["In", "2a", 0, 0, 0], ["In", "4e", 0.25, 0.25, 0], ["In", "4j", 0, 0.2491, 0.5], ["Bi", "2b", 0.5, 0, 0], ["Bi", "4h", 0.2469, 0, 0.5]], "relaxed_in": "r²SCAN+rVV10", "before_relaxation": {"source": "a calculated one from the Alexandria database", "space_group": "Cmmm", "cell": {"a": 11.771, "b": 11.863, "c": 3.413}, "sites": [["In", "2a", 0, 0, 0], ["In", "4e", 0.25, 0.25, 0], ["In", "4j", 0, 0.2484, 0.5], ["Bi", "2b", 0.5, 0, 0], ["Bi", "4h", 0.2502, 0, 0.5]]}}, "notes_on_the_results": {"notes": ["The values with spin–orbit coupling rest on a further run, with no atom moved. All the others leave it out. The coupling's change in the states at the Fermi level is only rough, above all near a band's edge, since its tetrahedra aren't corrected for the bands' curvature.", "Another structure of this formula, one from the Materials Project in space group I4/mcm, lies 54 meV per atom below the crystal. That structure has a formation energy of 0.026 eV per atom and 28.1 Å³ per atom, and is listed with 16 atoms in its primitive cell. On its own mesh of k-points, that structure's gap is zero in r²SCAN+rVV10. The Materials Project or the COD lists a sample in that space group.", "The InBi in the mixture lies 13 meV per atom below a measured form, which is in space group P4/nmm (COD 9008957).", "No moments survive from a start with parallel spins."], "on_the_method": {"known_error": "On compounds with a large volume per atom in our tests, it missed measured formation enthalpies by 0.06 eV per atom and volumes by 1.7% on average. Its competing phases and elements may have used any of our builds. Put on one zero, their energies agreed within 0.13 meV per atom in nine of ten, but about one magnetic run in fifty ended in another state."}}, "run_times": {"relaxation_and_ground_state": ["The learned potential PET-MAD, first guess at the structure, which DFT may not use (8 atoms): 13 s on 4 vCPUs (Intel Xeon).", "r²SCAN+rVV10 single point, 3 runs (8 atoms): from 14 s (150 k-points, light settings) to 24 s (150 k-points, spin-polarised, light settings) on 4 vCPUs (Intel Xeon), summing to 56 s.", "r²SCAN+rVV10 relaxation, 2 runs (8 atoms): 18 s (360 k-points, 5 steps) and 20 s (192 k-points, 6 steps) on 16 vCPUs (Intel Xeon).", "r²SCAN+rVV10 single point with band energies (8 atoms, 192 k-points, bands at 160 k-points): 18 s on 16 vCPUs (Intel Xeon).", "r²SCAN+rVV10 single point with density of states (8 atoms, 96 k-points, 768-point k-mesh for the density of states): 7 s on 16 vCPUs (AMD EPYC).", "r²SCAN+rVV10+SOC single point with density of states (8 atoms, 96 k-points, 768-point k-mesh for the density of states): 22 s on 16 vCPUs (AMD EPYC).", "Together these used 27 vCPU-minutes."]}}